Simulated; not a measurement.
{"formula": "Ga2(SeO4)3", "space_group": "R-3", "property": "Bader charges", "method": {"name": "r²SCAN, with Bader's analysis of the density", "program": "our DFT code", "known_error": "In our tests on over 100 crystals, our DFT code's and VASP's mean charges of an element differed by 0.01 e in the median, and by about 0.3 e at most, in perchlorates, where our DFT code's match a calculation with all the electrons."}, "notes": ["Sites are numbered by element in the order of the structure's list, and are given only where an element's atoms differ by 0.05 e or more.", "A Bader charge is not an oxidation state: in a salt it's usually smaller, and in an alloy it also counts how the atoms share the space.", "Our own script averages the atoms' charges, and gives any maximum of the density on a bond between two like atoms of a non-metal or metalloid to those atoms.", "The remaining notes are on the crystal's structure and ground state.", "The gap in r²SCAN is typically 20 to 30% too narrow, by our tests."], "values": {"mean_charges_e": {"Ga": 2.14, "Se": 3.07, "O": -1.12}, "charges_of_unlike_sites_e": {"O1": -1.15, "O2": -1.1, "O3": -1.12, "O4": -1.13}, "mean_basin_volumes_Å3": {"Ga": 6.8, "Se": 8.0, "O": 15.4}}, "structure": {"cell": {"a": 8.386, "c": 22.788}, "sites": [["Ga", "6c", 0, 0, 0.1428], ["Ga", "6c", 0, 0, 0.3496], ["Se", "18f", 0.0022, 0.2894, 0.7489], ["O", "18f", 0.0151, 0.8088, 0.1874], ["O", "18f", 0.045, 0.1994, 0.0879], ["O", "18f", 0.0965, 0.221, 0.3985], ["O", "18f", 0.0994, 0.2216, 0.6995]], "relaxed_in": "r²SCAN", "starting_structure": "a calculated one from the Materials Cloud three-dimensional crystals database, as copied in the data set Massive Atomic Diversity"}, "ground_state": {"method": "r²SCAN", "program": "our DFT code", "energy_above_hull_meV_per_atom": 0, "magnetic_order": "none"}, "notes_on_the_results": {"notes": ["The basins leave out 4% of the cell, where the density is under 0.001 electrons per bohr³."]}, "run_times": {"this_property": ["Our DFT code, r²SCAN single point with Bader charges (34 atoms, 98 k-points): 14 s on 16 vCPUs (AMD EPYC)."]}}